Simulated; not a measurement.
{"formula": "Ti3Zn2O", "space_group": "P4_132", "property": "plasma frequency and Fermi velocity", "method": {"name": "r²SCAN", "program": "The DFT code and BoltzTraP2 26.3.1", "known_error": "In our tests on 28 metals, its plasma frequencies missed the measured ones by 13% in the median and were mostly too high, most of all in the magnets Fe and FeSn, at 1.7 and 2.6 times the measured."}, "notes": ["BoltzTraP2 interpolated the bands from 182 irreducible k-points. The sums over the Fermi surface are at 300 K, without spin–orbit coupling. The plasma frequency is Drude's, unscreened. All electrons are taken to have one mean free path λ, which isn't calculated. Correlations that make electrons heavier are left out.", "These are the figures of the magnetic order that is given, and can change much with that order."], "caution": "The crystal's structure or ground state is in some doubt; see the notes after the results.", "structure": {"cell": {"a": 6.808}, "sites": [["Ti", "12d", 0.125, 0.2084, 0.4584], ["Zn", "8c", 0.0717, 0.0717, 0.0717], ["O", "4a", 0.375, 0.375, 0.375]], "relaxed_in": "r²SCAN", "starting_structure": "a calculated one from the Alexandria database"}, "values": {"plasma_frequency_eV": 1.82, "rms_fermi_velocity_1e5_m_per_s": 1.53, "resistivity_times_mean_free_path_1e-16_ohm_m2": 27.3, "spin_polarisation_of_current_percent": 38}, "ground_state": {"method": "r²SCAN", "program": "dft", "energy_above_hull_meV_per_atom": 0, "magnetic_order": "ferromagnetic", "kind_of_order_is_decided_in_this_method": false}, "notes_on_the_results": {"notes": ["The mean plasma frequency is 1.51 eV for the majority spin and 1.02 eV for the minority spin, which add in squares. In these sums the two spins have 0.21 and 0.50 states per eV and atom, with root-mean-square velocities of 2.32 and 1.02 × 10⁵ m/s. With one relaxation time, the current's spin polarisation is 38%, in favour of the majority spin.", "The remaining notes are on the crystal's structure and ground state.", "The magnetic order is undecided, since the lowest states are too close to rank with confidence. DFT often gives a metal weak moments that the real one lacks, so this one's may not be real."]}, "run_times": {"this_property": ["r²SCAN single point with band energies, 7 runs (24 atoms, 432 k-points, spin-polarised): from 52 s (bands at 19 k-points) to 3.5 min (bands at 320 k-points) on 16 vCPUs (AMD EPYC), summing to 15 min.", "BoltzTraP2, band interpolation and Boltzmann transport, 4 runs (24 atoms): from 4 s (20 bands, 19 irreducible k-points) to 5 s (22 bands, 182 irreducible k-points) on 4 vCPUs (Intel Xeon), summing to 18 s.", "Together these used 3.9 vCPU-hours."]}}